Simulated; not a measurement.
{"formula": "Sc5HfP6", "space_group": "C2/m", "property": "Bader charges", "method": {"name": "r²SCAN, with Bader's analysis of the density", "program": "our DFT code", "known_error": "In our tests on over 100 crystals, our DFT code's and VASP's mean charges of an element differed by 0.01 e in the median, and by about 0.3 e at most, in perchlorates, where our DFT code's match a calculation with all the electrons."}, "notes": ["A Bader charge is not an oxidation state: in a salt it's usually smaller, and in an alloy it also counts how the atoms share the space.", "Our own script averages the atoms' charges, and gives any maximum of the density on a bond between two like atoms of a non-metal or metalloid to those atoms.", "Electrons between the atoms, as in an electride, count as an atom's unless the density has a maximum there.", "The values leave out spin–orbit coupling."], "values": {"mean_charges_e": {"Sc": 1.69, "Hf": 1.93, "P": -1.73}, "mean_basin_volumes_Å3": {"Sc": 10.5, "Hf": 13.2, "P": 26.2}}, "structure": {"cell": {"a": 6.487, "b": 11.233, "c": 6.488, "beta": 109.44}, "sites": [["Sc", "2a", 0, 0, 0], ["Sc", "4g", 0, 0.3326, 0], ["Sc", "4h", 0, 0.1665, 0.5], ["Hf", "2d", 0, 0.5, 0.5], ["P", "4i", 0.2522, 0, 0.7487], ["P", "8j", 0.2482, 0.3346, 0.7486]], "relaxed_in": "r²SCAN", "starting_structure": "a calculated one from the Alexandria database"}, "ground_state": {"method": "r²SCAN", "program": "our DFT code", "energy_above_hull_meV_per_atom": 0, "magnetic_order": "none"}, "run_times": {"this_property": ["Our DFT code, r²SCAN single point with Bader charges (12 atoms, 8×8×8 k-mesh): 20 s on 16 vCPUs (AMD EPYC)."]}}